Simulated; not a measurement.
{"formula": "Y5Au2Sn", "space_group": "I4/mcm", "property": "Mössbauer parameters", "of": {"nucleus": "197Au"}, "method": {"name": "r²SCAN", "program": "dft", "known_error": "Those of linear gold(I) were 11 to 38% too small, and those of square-planar gold(III) up to 1.9 mm/s off, most of all where the measured one is near zero."}, "notes": ["Spin–orbit coupling is left out, which can move the gradients at and beside Au and Sn. In our tests it moved some heavy elements' by next to nothing, and Bi's in Bi₂Se₃ by over half.", "The line was fitted to shifts from −1.47 to +2.45 mm/s, so one outside that range may be further off."], "structure": {"cell": {"a": 8.023, "c": 13.263}, "sites": [["Y", "4c", 0, 0, 0], ["Y", "16l", 0.1579, 0.6579, 0.1426], ["Au", "8h", 0.3647, 0.8647, 0], ["Sn", "4a", 0, 0, 0.25]], "relaxed_in": "r²SCAN", "starting_structure": "a calculated one from the Alexandria database"}, "values": {"sites": {"Au": {"isomer_shift_mm_per_s": null, "quadrupole_splitting_mm_per_s": 1.28, "Vzz_1e21_V_per_m2": 11.9, "asymmetry": 0.24, "Vzz_axis": "along c"}}}, "ground_state": {"method": "r²SCAN", "program": "dft", "energy_above_hull_meV_per_atom": 27, "magnetic_order": "none", "kind_of_order_is_decided_in_this_method": false}, "notes_on_the_results": {"notes": ["The parameters are for atoms at rest. Velocities are for the γ ray of 77.3 keV. The splitting has the sign of eQVzz, for the ground level's tabulated quadrupole moment Q of +547 mb (Stone, IAEA, INDC(NDS)-0833, 2021).", "At Au the isomer shift comes out as +6.73 mm/s.", "By Löwdin's projections in the DFT code, Au's d orbitals hold 9.53 electrons, and dxy + dx²−y² − (dxz + dyz)/2 − dz² is −0.02, with z along the axis of Vzz. These counts move charge from anions to cations, so they compare only between sites with like neighbours, and to about 0.03 electron. A positive imbalance makes Vzz more positive, but uneven p orbitals, which aren't counted, often outweigh it.", "The isomer shift is against a source in Pt, from the density at the nucleus by a straight line that is fitted to the measured shifts of 12 sites. It misses those by nearly a fifth of their range, so the shift isn't given as a value."]}, "run_times": {"this_property": ["r²SCAN single point with electric field gradients (16 atoms, 432 k-points): 72 s on 4 vCPUs (Intel Xeon).", "r²SCAN single point with electric field gradients on a coarser k-mesh as a check (16 atoms, 200 k-points): 54 s on 4 vCPUs (Intel Xeon).", "r²SCAN single point (16 atoms, 200 k-points): 53 s on 4 vCPUs (Intel Xeon).", "Together these used 12 vCPU-minutes."]}}